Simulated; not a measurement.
{"step": "Ni(CH3CH(CH3)NCHCHNC(CH3)CH3)(iPr-dad)* → Ni(iPr-dad)* + CH3CH(CH3)NCHCHNC(CH3)CH3*", "abbreviations": {"iPr-dad": "1,4-diisopropyl-1,4-diazabutadiene, C8H16N2"}, "face": "NiSi(111)", "about": "Part of a network of reactions for the thermal atomic layer deposition of NiSi on itself. The slab was cut from the crystal at rev-vdW-DF2's lattice (a = 5.156, b = 3.364, c = 5.600 Å), and is 8.2 Å thick, with its lowest 57% of atoms held and Ni and Si outermost. In rev-vdW-DF2 it had the lowest surface energy, by only 1 to 3%, of 39 endings of 9 low-index faces that aren't polar, each in its smallest cell, at chemical potentials midway between those of the film's equilibria with its two neighbouring solids. In rev-vdW-DF2's tests of this slab with Cl, CO and an adatom, a finer k-mesh than the energies' moved an energy of adsorption by up to 0.01 eV (0.8%), a wider cell (where the site was the same) by 0.009 eV (0.7%), and more held layers by 0.03 eV (2.3%), where the percentages are of those energies' mean size.", "method": "Plane-wave PAW DFT in our DFT code. rev-vdW-DF2 made the structures and vibrations, from starts that learned potentials proposed, and r²SCAN+rVV10, optB88-vdW and RPBE are single points on those structures. optB88-vdW is close kin to rev-vdW-DF2, so their agreement shows little, and RPBE has no dispersion, so it binds large fragments too weakly. A star marks what is adsorbed. Each fragment is alone in its cell on a clean face, where a film that grows is crowded and rough. Energies are electronic, with no zero-point energy unless they say so. The slab is Ni56Si64, with its lowest 68 atoms held, in a cell of 1.54 nm² by 27.5 Å, with a dipole correction. Its k-mesh is 2×2 shifted for structures and 3×3 shifted for energies, which are extrapolated from a Gaussian smearing of 0.2 eV. Each energy had a search for lower electronic states. rev-vdW-DF2's also tested for a magnet, and the other methods have spin only where it found one. Wavenumbers are with the slab held still, so by the reduced mass the stretch of a bond to one of its atoms is too low, by up to about half where that atom is much the lighter. Reactants and products are each at their lowest found, and apart, from runs that aren't among those timed here. Atoms count as bonded within 1.22 times the sum of their covalent radii plus 0.1 Å, and hollows of different stacking aren't told apart.", "search": "The learned potential PET-MAD began 32 scans, and refined the lowest, which it also tried at 24 other places. Another learned potential climbed from 32 copies of the lowest tops. A second search began from a low pose of Ni(CH3CH(CH3)NCHCHNC(CH3)CH3)(iPr-dad)* that DFT had relaxed. DFT tried 3 of the lowest paths, and a lower one may exist. Moves between sites and conformers are taken to be faster than the step. One calculator jumped between all these structures, which is the likely cause of any warning on its trajectory's energy.", "known_errors": ["Against 15 barriers of small molecules on Ru, Rh, Ir and NiAl, derived from measurements (three are those of functionals that match molecular beams, one of them RPBE), the mean absolute error was 0.41 eV (46% of the mean size) in rev-vdW-DF2, 0.50 (55%) in r²SCAN+rVV10, 0.35 (39%) in optB88-vdW and 0.16 (18%) in RPBE. On average rev-vdW-DF2 put the 7 from the gas 0.56 eV (77%) too low, the 5 splittings on the surface 0.29 eV (31%) too low and the 3 recombinations 0.28 eV (22%) too high. In rev-vdW-DF2, 29 differences between them of over 0.2 eV (0.87 on average) were 58% off, and 86% had the right sign. So rev-vdW-DF2 missed our pass mark (0.2 eV and 25%, with differences under 50% off and 85% right in sign). RPBE met it. Trends between faces are barely tested. No measured case had a halogen, a precursor or a large ligand, or was on Mo or a silicide.", "In all 26 whole reactions that were checked against tabulated enthalpies (of metal halides, carbonyls and RuO₄), all four methods put the way from the gaseous precursor to the film too far uphill, by a mean 1.6 to 1.9 eV a molecule (47% to 57% of the mean size). Their spread doesn't show this error, and how it's shared among the steps is unknown.", "A random 162 steps were searched again on PET-MAD alone, about three times as hard and from another seed. In rev-vdW-DF2 its top was over 0.1 eV lower (about 14% of a typical barrier) in 24, and that much higher in 11. Only 10 of the lower ones were converged saddles that lead to the products, and those were at most 0.5 eV lower.", "As a test of the program alone, VASP made r²SCAN+rVV10 single points on the same structures for 1099 steps of smaller fragments without spin. Its barriers differed from our DFT code's by a mean 0.004 eV (0.6% of their mean size), and by at most 0.03."], "outcome": "In DFT a rough band between a minimum of the reactants and one of the products showed no saddle above both, so the top is the highest minimum on it.", "top_above_the_reactants_eV": {"r²SCAN+rVV10": 0.66, "optB88-vdW": 0.82, "RPBE": 1.35}, "reaction_energy_eV": {"rev-vdW-DF2": -1.55, "r²SCAN+rVV10": -1.9, "optB88-vdW": -1.28, "RPBE": -1.5, "range": "0.62 eV, 40% of their mean size (0.62 eV without RPBE)", "signs": "agree"}, "rates": {"about": "By transition-state theory, at kT/h over the highest in free energy of the top and the two sides, with no tunnelling, diffusion or count of equivalent paths. Where two fragments meet, a constant is per site, and is to be multiplied by both coverages. The adsorbate's atoms vibrate harmonically on a rigid slab, with imaginary modes and those under 50 cm⁻¹ raised to that, which understates the entropy of what is loosely bound.", "°C": [200, 300, 400], "forward": {"rev-vdW-DF2_zero_point_change_to_the_top_eV": 0.04, "rev-vdW-DF2_prefactor_over_the_top_at_300_°C_per_s": "9.5e+10", "log10_rate_constant_per_s": {"rev-vdW-DF2": [2.2, 3.7, 4.8], "r²SCAN+rVV10": [3.6, 4.9, 5.8], "optB88-vdW": [1.9, 3.5, 4.6], "RPBE": [-3.7, -1.2, 0.6], "range": [7.3, 6.1, 5.2], "range_without_RPBE": [1.7, 1.4, 1.2]}}, "backward": {"rev-vdW-DF2_zero_point_change_to_the_top_eV": 0.0, "rev-vdW-DF2_prefactor_over_the_top_at_300_°C_per_s": "7.1e+11", "log10_rate_constant_per_s": {"rev-vdW-DF2": [-13.1, -8.7, -5.6], "r²SCAN+rVV10": [-15.5, -10.7, -7.3], "optB88-vdW": [-10.6, -6.6, -3.9], "RPBE": [-18.6, -13.2, -9.5], "range": [8.0, 6.6, 5.6], "range_without_RPBE": [4.9, 4.1, 3.4]}}}, "in_rev-vdW-DF2": {"apart": {"Ni(CH3CH(CH3)NCHCHNC(CH3)CH3)(iPr-dad)*": "Ni to 1 Ni and 3 Si; N to 1 Ni; N to 1 Si (×2)", "Ni(iPr-dad)*": "Ni to 2 Ni and 3 Si; N to 1 Si (×2)", "CH3CH(CH3)NCHCHNC(CH3)CH3*": "N to 1 Si; C to 1 Si (×2); N to 1 Ni and 1 Si"}, "along_the_path": {"before": {"eV_against_the_top_on_the_structures_mesh": -0.06, "parting_Ni1–N37_Å": 2.17, "bonded": "Ni to 2 Ni and 2 Si; N to 1 Si (×3); C to 1 Si (×2)"}, "top": {"eV_against_the_top_on_the_structures_mesh": 0.0, "parting_Ni1–N37_Å": 3.35, "bonded": "Ni to 3 Ni and 3 Si; N to 1 Si (×3); C to 1 Si (×2)"}, "after": {"eV_against_the_top_on_the_structures_mesh": 0.0, "parting_Ni1–N37_Å": 3.35, "bonded": "Ni to 3 Ni and 3 Si; N to 1 Si (×3); C to 1 Si (×2)"}}, "at_the_top": {"bonds_to_the_slab_Å": {"Ni1–Si(s)": [2.27, 2.27, 2.42], "Ni1–Ni(s)": [2.48, 2.49, 2.7], "N12–Si(s)": [1.77], "N17–Si(s)": [1.76], "C32–Si(s)": [2.04], "C40–Si(s)": [2.02], "N42–Si(s)": [1.77]}, "own_bonds_Å": {"C2–C6": 1.53, "C6–C8": 1.53, "C6–N12": 1.47, "Ni1–C13": 2.09, "N12–C13": 1.42, "Ni1–C15": 2.0, "C13–C15": 1.41, "C15–N17": 1.43, "N17–C18": 1.47, "C18–C20": 1.51, "C18–C24": 1.53, "C28–C32": 1.53, "C32–C33": 1.52, "C32–N37": 1.47, "N37–C38": 1.29, "C38–C40": 1.49, "C40–N42": 1.44, "N42–C43": 1.49, "C43–C45": 1.54, "C43–C49": 1.52}, "bader_charge_e": -3.54, "bader_charges_e": {"Ni1": -0.18, "C2": 0.02, "C6": 0.37, "C8": 0.01, "N12": -1.38, "C13": 0.24, "C15": 0.23, "N17": -1.41, "C18": 0.37, "C20": 0.01, "C24": 0.02, "C28": 0.02, "C32": -0.17, "C33": 0.0, "N37": -1.11, "C38": 0.6, "C40": -0.16, "N42": -1.39, "C43": 0.35, "C45": 0.01, "C49": 0.0}, "work_function_eV": {"clean": 4.92, "with_it": 3.9}, "d_band_centre_of_the_bonded_atoms_when_clean_eV": -2.14, "largest_move_of_a_slab_atom_Å": 0.75, "wavenumbers_cm-1": "42 60 73 79 88 97 106 110 113 124 130 146 156 162 166 177 180 202 210 214 232 236 237 244 248 257 259 269 275 279 300 312 319 321 350 360 366 394 402 416 423 431 450 463 476 491 495 520 549 560 612 674 717 751 807 832 834 863 884 892 892 902 911 913 916 917 924 928 940 944 951 967 978 1008 1012 1079 1097 1099 1111 1115 1120 1134 1142 1149 1152 1155 1162 1172 1176 1246 1294 1297 1302 1309 1319 1322 1325 1327 1338 1341 1342 1344 1348 1357 1357 1364 1373 1413 1421 1422 1423 1424 1426 1426 1430 1430 1432 1437 1441 1443 1448 1453 1456 1457 1540 2836 2847 2876 2891 2897 2906 2911 2925 2926 2930 2931 2931 2936 2949 2981 2985 2986 2989 2989 2994 2996 3003 3005 3011 3013 3014 3015 3018 3054 3056 3142", "structure_Å": "Ni1 0.00 0.00 0.41; C2 -4.16 -1.77 2.95; H3 -4.77 -1.51 2.08; H4 -3.71 -2.76 2.78; H5 -4.83 -1.83 3.82; C6 -3.08 -0.72 3.20; H7 -2.52 -1.00 4.11; C8 -3.69 0.67 3.44; H9 -4.39 0.64 4.29; H10 -4.24 1.01 2.54; H11 -2.91 1.42 3.67; N12 -2.10 -0.74 2.10; C13 -0.82 -0.16 2.33; H14 -0.78 0.80 2.85; C15 0.43 -0.80 2.18; H16 1.29 -0.23 2.57; N17 0.66 -2.19 1.92; C18 0.75 -3.03 3.12; H19 1.28 -2.42 3.88; C20 1.56 -4.29 2.88; H21 1.69 -4.82 3.83; H22 1.02 -4.95 2.18; H23 2.55 -4.08 2.46; C24 -0.63 -3.39 3.66; H25 -1.21 -2.50 3.90; H26 -1.19 -3.98 2.92; H27 -0.53 -3.99 4.59; C28 -0.91 3.28 2.77; H29 -1.61 4.12 2.83; H30 -0.67 2.96 3.80; H31 -1.43 2.46 2.26; C32 0.36 3.71 2.03; C33 0.85 5.01 2.64; H34 1.69 5.48 2.10; H35 1.19 4.84 3.68; H36 0.03 5.72 2.66; N37 1.36 2.64 1.97; C38 2.61 2.94 2.07; H39 2.94 3.95 2.37; C40 3.75 2.10 1.62; H41 4.67 2.44 2.14; N42 3.65 0.66 1.60; C43 3.86 0.03 2.93; H44 2.99 0.32 3.56; C45 5.12 0.53 3.64; H46 5.28 -0.06 4.55; H47 5.07 1.59 3.94; H48 6.00 0.40 2.99; C49 3.92 -1.49 2.86; H50 3.84 -1.91 3.87; H51 4.88 -1.82 2.42; H52 3.11 -1.91 2.24; Ni(s) -0.60 -1.78 -1.53; Ni(s) 1.72 -0.37 -1.34; Si(s) 0.99 1.75 -0.65; Si(s) -2.21 -0.52 0.35; Ni(s) -1.45 1.89 -0.33; Si(s) 1.01 -2.19 0.20; Si(s) -0.07 3.86 0.05; Si(s) 4.11 2.80 -0.24; Si(s) 3.64 -0.07 -0.01"}}, "notes": ["Another path has a saddle in rev-vdW-DF2, at +0.21 eV from this top."], "doubts": ["Some of these results are doubtful; see the notes after them."], "notes_on_the_results": {"doubts": ["CH3CH(CH3)NCHCHNC(CH3)CH3* moves an atom of the slab by 0.86 Å, so it doesn't simply lie on the face as that was cut."]}, "run_times": ["a search for a fragment's poses with the learned potential PET-MAD (172 atoms): 2,578 s on 16 vCPUs (AMD EPYC).", "a search for a step's saddles with the learned potential PET-MAD, 2 runs (172 atoms): 2,485 to 4,282 s each on 16 vCPUs (AMD EPYC).", "rev-vdW-DF2 search for a saddle and its ends in our DFT code, with the learned potential PET-MAD choosing the steps, 3 runs (172 atoms): 1,260 to 8,150 s each on 16 vCPUs (AMD EPYC, Intel Xeon).", "rev-vdW-DF2 relaxation of a slab in our DFT code (120 atoms): 55 s on 16 vCPUs (AMD EPYC).", "rev-vdW-DF2 single point on a slab in our DFT code, with a search for lower electronic states, 3 runs (120 to 172 atoms): 36 to 824 s each on 16 vCPUs (AMD EPYC).", "r²SCAN+rVV10 single point on a slab in our DFT code, with a search for lower electronic states, 2 runs (120 to 172 atoms): 214 to 446 s each on 16 vCPUs (AMD EPYC).", "optB88-vdW single point on a slab in our DFT code, with a search for lower electronic states, 2 runs (120 to 172 atoms): 69 to 163 s each on 16 vCPUs (AMD EPYC, Intel Xeon).", "RPBE single point on a slab in our DFT code, with a search for lower electronic states, 2 runs (120 to 172 atoms): 54 to 90 s each on 16 vCPUs (AMD EPYC).", "searches for saddles and their ends with a learned potential, and not DFT (172 atoms): 41 s on one shared H100.", "rev-vdW-DF2 force constants of an adsorbate by finite differences in our DFT code, 9 runs (172 atoms): 1,028 to 3,467 s each on 16 vCPUs (AMD EPYC, Intel Xeon)."]}